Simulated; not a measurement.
{"formula": "VPO4", "space_group": "Pnma", "property": "band gap and magnetic moments under pressure", "method": {"name": "r²SCAN+U (U = 1 eV on V), from cells of slightly less and more volume with the shape and atoms relaxed, at 0 K", "program": "dft", "known_error": "In our tests of r²SCAN on nine mostly stiff crystals without moments, the gap's dE/d ln V was on average 1.0 eV from the measured one and its dE/dP 7 meV per GPa, though a soft crystal's error per GPa can be many times that, and those tests say nothing of a magnet's slopes."}, "notes": ["The remaining notes are on the crystal's structure and ground state.", "In our tests on oxides, the gap in r²SCAN with a U missed measured ones by 0.5 eV on average, and was about as often too wide as too narrow.", "r²SCAN+U can choose the wrong magnetic order, or give one to a crystal that really has none."], "structure": {"cell": {"a": 9.925, "b": 5.793, "c": 4.873}, "sites": [["V", "4c", 0.2321, 0.25, 0.0227], ["P", "4c", 0.4041, 0.25, 0.5899], ["O", "4c", 0.0538, 0.25, 0.8552], ["O", "4c", 0.3762, 0.25, 0.2855], ["O", "8d", 0.1692, 0.5451, 0.2396]], "relaxed_in": "r²SCAN+U (U = 1 eV on V)", "starting_structure": "a calculated one from the Alexandria database"}, "values": {"gap_slope_with_pressure_meV_per_GPa": -32.8, "gap_slope_with_log_volume_eV": 2.19, "least_direct_gap_slope_with_log_volume_eV": 1.88, "log_moment_slope_with_log_volume": 0.05, "hydrostatic_bulk_modulus_GPa": 66.9}, "ground_state": {"method": "r²SCAN+U", "program": "dft", "energy_above_hull_meV_per_atom": 38, "band_gap_eV": 1.42, "magnetic_order": "antiferromagnetic"}, "notes_on_the_results": {"notes": ["With 2% less and more volume (steps of 0.02 in ln V), and the shape and atoms relaxed, in the same magnetic order, the pressure changes by +1.35 and −1.33 GPa, which is a bulk modulus of 66.9 GPa. Each 1% of volume changes a by 0.23%, b by 0.48% and c by 0.30%.", "The r²SCAN+U gap changes by −43 meV when squeezed and by +45 meV when stretched, so dE/d ln V is 2.19 eV and dE/dP is −32.8 meV per GPa.", "The least direct gap changes by −37 meV when squeezed and by +38 meV when stretched, so its dE/d ln V is 1.88 eV and its dE/dP is −28.1 meV per GPa.", "The integral of the spin density's size, which is 0.35 μB per atom, changes by −0.09% when squeezed and by +0.10% when stretched, so d ln m/d ln V is 0.05.", "The remaining notes are on the crystal's structure and ground state.", "The crystal lies 38 meV per atom above another structure of this formula, a measured one (COD 8103857) in space group Cmcm."]}, "run_times": {"this_property": ["r²SCAN+U relaxation in a fixed cell, 6 runs (24 atoms, 144 k-points, spin-polarised): from 48 s (3 steps) to 1.7 min (6 steps) on 16 vCPUs (AMD EPYC), summing to 7.0 min.", "r²SCAN+U single point with band energies, 3 runs (24 atoms, 144 k-points, bands at 76 k-points, spin-polarised): 39 to 48 s each on 16 vCPUs (AMD EPYC), summing to 2.2 min.", "Together these used 2.5 vCPU-hours."]}}